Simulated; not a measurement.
{"formula": "Ti8ZnSb2", "space_group": "C2/m", "property": "magnetic ground state among collinear orders", "method": {"name": "r²SCAN", "program": "dft", "known_error": "On metals with no moment on V to Ni or in an f shell in our tests, it told rightly whether a magnet has a net moment or is an antiferromagnet in 4 of 7, gave moments to 7 of 18 that have no magnetic order, and made weak magnets' moments several times too large. Its competing phases and elements may have used any of our builds. Put on one zero, their energies agreed within 0.13 meV per atom in nine of ten, but about one magnetic run in fifty ended in another state."}, "notes": ["The moments are spins alone, and a site's is that within a sphere whose radius is about 0.4 of its atom's shortest bond.", "A label such as Ti1 counts that element's sites, in the structure's order.", "The values with spin–orbit coupling rest on a further run, with no atom moved and the spins started along c. All the others leave it out.", "r²SCAN can give a metal moments that are too large, or that the real one lacks, and can choose the wrong order."], "caution": "Some of these results are doubtful; see the notes after them.", "values": {"magnetic_order": "antiferromagnetic", "kind_of_order_is_decided_in_this_method": true, "net_moment_μB_per_formula_unit": 0.0, "site_moments_μB": {"Ti1": [0.03, -0.03], "Ti2": [0.4, -0.4], "Ti3": [0.94, -0.94], "Ti4": [0.7, -0.7]}, "with_spin_orbit": {"sizes_of_spin_moments_μB": {"Ti": {"from": 0.03, "to": 0.94}}}, "without_it_on_the_same_k_points": {"sizes_of_spin_moments_μB": {"Ti": {"from": 0.03, "to": 0.94}}}, "list_of_orders": [{"order": "the ground state's order (spins opposed in half of the Ti2–Ti4 pairs at 2.76 Å, all of the Ti3–Ti4 pairs at 2.91 Å, half of the Ti2–Ti2 pairs at 2.96 Å and all of the Ti4–Ti4 pairs at 3.38 Å)", "energy_meV_per_magnetic_atom": -23}, {"order": "spins opposed in half of the Ti2–Ti4 pairs at 2.76 Å, all of the Ti3–Ti4 pairs at 2.91 Å, half of the Ti2–Ti2 pairs at 2.96 Å and none of the Ti4–Ti4 pairs at 3.38 Å", "energy_meV_per_magnetic_atom": -20}, {"order": "spins opposed in none of the Ti2–Ti4 pairs at 2.76 Å, all of the Ti3–Ti4 pairs at 2.91 Å, none of the Ti2–Ti2 pairs at 2.96 Å and none of the Ti4–Ti4 pairs at 3.38 Å", "energy_meV_per_magnetic_atom": -4.4}, {"order": "spins opposed in all of the Ti2–Ti4 pairs at 2.76 Å, all of the Ti3–Ti4 pairs at 2.91 Å, none of the Ti2–Ti2 pairs at 2.96 Å and none of the Ti4–Ti4 pairs at 3.38 Å (0.3 to 0.7 μB on only 3/4 of the Ti)", "energy_meV_per_magnetic_atom": 0}]}, "structure": {"cell": {"a": 15.505, "b": 3.881, "c": 6.997, "beta": 110.63}, "sites": [["Ti", "4i", 0.0795, 0, 0.4449], ["Ti", "4i", 0.1738, 0, 0.9223], ["Ti", "4i", 0.3586, 0, 0.7941], ["Ti", "4i", 0.4592, 0, 0.2419], ["Zn", "2a", 0, 0, 0], ["Sb", "4i", 0.2921, 0, 0.337]], "relaxed_in": "r²SCAN", "starting_structure": "a calculated one from the Alexandria database"}, "ground_state": {"method": "r²SCAN", "program": "dft", "energy_above_hull_meV_per_atom": 85}, "notes_on_the_results": {"notes": ["By their coarse meshes of k-points, the list's energies can be several meV off.", "Spins are opposed in all of the Ti3–Ti4 pairs at 2.92 Å and in all at 2.97 Å.", "This is the lowest state found from 41 collinear starts. The list's distances and energies, per magnetic atom, are from rougher runs with fewer k-points, on the structure relaxed from parallel spins. With the two compared states relaxed and with the full k-points, this state lies 26 meV per magnetic atom below the state that parallel spins led to. Some spins of a parallel start turned over by themselves, so there is no relaxed parallel state to compare with. The list leaves out further states, from −1.2 up. The atoms that count as magnetic here are half of the Ti.", "In its magnetic order, a distortion strains the crystal by up to 0.3% and shifts atoms by up to 0.01 Å, which is averaged out in the structure that is given."]}}